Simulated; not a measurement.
{"material": "amorphous Ga₃₄In₃₃Zn₃₃ oxide", "nominal_atomic_percent": {"Ga": 14.56, "In": 14.13, "O": 57.17, "Zn": 14.13}, "how_its_cells_were_made": "The learned potential PET-MAD-S 1.6 cooled 6 melts of about 99 atoms (starting temperature 3100 to 3500 K) at 68 to 77 K/ps, with its pressure corrected to DFT's, to 45% of their starting temperature, and then to 300 K in a few ps. VASP, in r²SCAN+rVV10 without spin, then relaxed each glass's atoms and volume at 0 K. Springs kept the hot anions from pairing. So fast a quench leaves more disorder than a real glass has, and the composition may really crystallise or unmix.", "cell": "Number 4 of 6. One cell's values scatter about the glass's.", "atoms_in_the_cell": {"Ga": 15, "In": 15, "O": 59, "Zn": 14}, "structure": {"method": "A learned potential's quench, last relaxed in r²SCAN+rVV10 by our DFT code.", "cubic_cell_side_angstrom": 10.793, "positions_angstrom": {"Ga": [[9.86, 1.68, 9.83], [3.64, 10.74, 1.19], [3.42, 8.16, 3.17], [1.06, 1.12, 4.76], [7.81, 8.54, 8.25], [1.98, 5.43, 2.79], [6.72, 0.61, 2.13], [5.24, 5.89, 3.34], [2.07, 9.36, 10.18], [6.44, 3.89, 5.62], [7.76, 6.38, 10.74], [8.27, 1.59, 4.99], [10.07, 4.21, 1.32], [10.17, 10.53, 7.06], [2.87, 4.05, 5.13]], "In": [[5.96, 8.59, 1.08], [0.78, 4.06, 8.15], [3.97, 2.11, 6.99], [0.53, 6.84, 0.01], [1.01, 6.55, 5.39], [3.95, 6.09, 0.07], [4.75, 2.98, 2.11], [10.01, 4.07, 5.07], [4.68, 8.83, 8.95], [9.1, 7.05, 2.78], [4.72, 0.12, 4.32], [9.97, 1.46, 2.42], [2.74, 9.47, 6.43], [1.93, 2.49, 0.59], [9.36, 9.44, 0.24]], "O": [[7.07, 4.9, 9.99], [2.9, 7.68, 9.87], [7.49, 10.06, 0.96], [5.19, 10.13, 2.38], [8.74, 7.89, 4.56], [6.6, 9.95, 8.48], [6.28, 9.69, 5.21], [7.24, 4.63, 7.11], [4.61, 3.72, 5.85], [0.98, 10.71, 6.15], [8.48, 7.88, 9.85], [8.12, 2.01, 9.38], [1.87, 5.68, 1.02], [7.4, 7.11, 1.63], [10.01, 3.25, 7.08], [0.68, 0.21, 3.2], [8.0, 3.38, 4.57], [8.64, 3.02, 1.5], [2.17, 5.07, 6.61], [9.47, 8.87, 7.53], [0.34, 8.75, 9.94], [5.78, 1.72, 3.5], [6.92, 7.3, 7.23], [4.8, 10.12, 10.61], [5.21, 2.04, 8.69], [6.92, 1.98, 6.32], [1.74, 7.23, 3.47], [10.41, 8.25, 1.68], [10.67, 0.63, 8.57], [4.25, 5.35, 8.87], [4.51, 7.24, 4.39], [6.62, 5.56, 4.59], [2.14, 0.45, 10.7], [4.33, 0.2, 6.4], [4.48, 7.08, 1.9], [5.74, 7.36, 10.15], [3.61, 4.67, 3.4], [0.77, 6.02, 8.86], [3.04, 9.63, 4.29], [2.75, 10.0, 8.51], [8.19, 0.53, 3.36], [1.18, 4.68, 4.28], [3.64, 3.81, 0.41], [4.16, 7.98, 7.16], [9.55, 5.07, 3.05], [2.47, 2.22, 5.24], [8.72, 0.1, 6.02], [10.01, 0.59, 0.52], [0.21, 3.14, 10.13], [9.94, 5.93, 6.03], [3.26, 1.53, 2.04], [2.44, 2.69, 8.4], [9.58, 5.74, 0.43], [1.46, 7.87, 6.84], [0.59, 3.14, 2.03], [5.99, 4.64, 2.1], [2.63, 9.16, 1.52], [10.21, 2.05, 4.53], [6.14, 1.8, 0.78]], "Zn": [[6.12, 0.74, 9.83], [8.07, 6.44, 5.84], [8.12, 9.63, 4.59], [5.59, 7.93, 5.82], [6.44, 0.15, 6.8], [7.68, 4.25, 2.88], [2.87, 6.52, 7.89], [1.81, 0.89, 8.72], [10.77, 7.61, 8.08], [7.32, 3.19, 10.79], [6.14, 5.64, 8.35], [1.0, 9.26, 2.62], [4.23, 3.47, 9.4], [8.13, 3.04, 7.74]]}}, "density": {"method": "The volume that VASP's r²SCAN+rVV10 gave after the learned potential's quench.", "known_error": "It was 4% from the measured density (root mean square) in 45 oxide glasses and dense films.", "g_per_cm3": 6.11}, "thermal_conductivity": {"method": "Calculated by the harmonic theory of Allen and Feldman, in r²SCAN+rVV10 without spin, by our plane-wave PAW DFT code. That relaxed the cell's atoms again at its volume, to 0.003 eV/Å, and found its force constants by perturbation theory, at 500 eV and Γ. They were interpolated to 4×4×4 wavevectors, with the long-ranged forces of the Born charges. A mode's diffusivity sums its couplings to the others by the heat flux, and we gave that sum's delta function a Gaussian's standard deviation of 0.98 meV, which is four spacings of the lower half of the modes. The modes have Bose–Einstein statistics, and the structure is frozen at every temperature. Anharmonicity, the long free paths of sound waves, any electrons' heat and a film's interfaces are left out.", "known_error": "It usually reads low, and it failed its check on films. For about 55 bulk oxide glasses at room temperature, it gave a median 0.8 of the measured value, and 0.65 to 1.1 for eight in ten. About a quarter of those were measured as diffusivities, which we multiplied by our own heat capacities. For 19 oxide and nitride films the median was 0.8 too, but that range was 0.5 to 1.6, and it predicted the changes between one laboratory's films no better than assuming none. In–Zn and In–Ga–Zn oxides read 0.45 to 0.75, and no oxide of Hf or Zr could be checked. Other temperatures are nearly unchecked, and the cold values can be much lower still, as Si₃N₄'s was at 100 K.", "cautions": ["Some of these results are doubtful; see the notes after them."], "at_300_k_w_per_m_k": 0.804, "along_x_y_and_z_at_300_k_w_per_m_k": [0.776, 0.862, 0.774], "by_temperature_w_per_m_k": {"100 K": 0.464, "150 K": 0.604, "200 K": 0.697, "250 K": 0.76, "300 K": 0.804, "400 K": 0.856, "500 K": 0.884, "600 K": 0.901}, "notes_on_the_results": {"cautions": ["In this cell, some interpolated modes away from Γ are imaginary, and are left out."]}}, "dielectric_response": {"method": "Perturbation theory in r²SCAN+rVV10 by our DFT code, on a shifted 2×2×2 mesh, with the ions' part from the harmonic modes at Γ. One soft mode can dominate that part in a cell.", "known_error": "These weren't themselves checked against measurements. In 356 oxide cells both constants were a median 2% above those of a method in VASP, whose static constant erred by about 25% against measured oxides. That one was 1.6 to 1.8 times too high for five of nine films with much La or Zr, and only 0.4 to 0.6 of the four highest measured constants, those of Nb₂O₅, SrTa₂O₆, LaLuO₃ and a bismuth borate.", "electronic_dielectric_constant": 4.17, "static_dielectric_constant": 18.2, "mean_born_charges_e": {"Ga": 2.97, "In": 3.2, "O": -2.08, "Zn": 2.17}}, "run_times": ["r²SCAN+rVV10 relaxation, perturbation theory with a field and Allen–Feldman sums in our DFT code (103 atoms): 621 s on 16 vCPUs (AMD EPYC)."]}